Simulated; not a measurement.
{"fragment": "iPr-amd", "formula": "C8H17N2", "abbreviations": {"iPr-amd": "N,N'-diisopropylacetamidinate, C8H17N2"}, "face": "NiSi₂(111)", "about": "Part of a network of reactions for the thermal atomic layer deposition of NiSi2 on itself. The slab was cut from the crystal at rev-vdW-DF2's lattice (a = 5.437 Å), and is 10.9 Å thick, with its lowest 50% of atoms held and Si outermost. In rev-vdW-DF2 it had the lowest surface energy of 18 endings of 9 low-index faces that aren't polar, each in its smallest cell, at chemical potentials midway between those of the film's equilibria with its two neighbouring solids. In rev-vdW-DF2's tests of this slab with Cl, CO and an adatom, a finer k-mesh than the energies' moved an energy of adsorption by up to 0.02 eV (2.5%), a wider cell (where the site was the same) by 0.009 eV (1.1%), and more held layers by 0.01 eV (1.2%), where the percentages are of those energies' mean size.", "method": "Plane-wave PAW DFT. rev-vdW-DF2 made the structures and vibrations, from starts that learned potentials proposed, and r²SCAN+rVV10, optB88-vdW and RPBE are single points on those structures. optB88-vdW is close kin to rev-vdW-DF2, so their agreement shows little, and RPBE has no dispersion, so it binds large fragments too weakly. A star marks what is adsorbed. Each fragment is alone in its cell on a clean face, where a film that grows is crowded and rough. Energies are electronic, with no zero-point energy unless they say so. The slab is Ni48Si96, with its lowest 72 atoms held, in a cell of 1.54 nm² by 27.5 Å, with a dipole correction. Its k-mesh is 2×2 shifted for structures and 2×2 shifted for energies, which are extrapolated from a Gaussian smearing of 0.2 eV. Each energy had a search for lower electronic states. rev-vdW-DF2's also tested for a magnet, and the other methods have spin only where it found one. Free molecules and solids were relaxed in rev-vdW-DF2 too, in cells and meshes of their own, and each method has one cutoff for them and the slab. Atoms count as bonded within 1.22 times the sum of their covalent radii plus 0.1 Å, and hollows of different stacking aren't told apart. Wavenumbers are with the slab held still, so by the reduced mass the stretch of a bond to one of its atoms is too low, by up to about half where that atom is much the lighter.", "search": "The learned potential PET-MAD relaxed 112 starts, which were made by docking it at random sites. It then tried 96 changes to the lowest. Another learned potential relaxed 144 more starts. DFT relaxed 4 of the proposed structures.", "known_errors": ["Against 9 binding energies of H, O and small molecules on Ru, Rh and Ir, derived from measurements, the mean absolute error was 0.33 eV (29% of the mean size) in rev-vdW-DF2, 0.49 (43%) in r²SCAN+rVV10, 0.33 (29%) in optB88-vdW and 0.29 (25%) in RPBE. In rev-vdW-DF2, all of them were too strong. RPBE's error is mostly that of NH₃ and two alkanes, which it binds too weakly or not at all. In rev-vdW-DF2, 7 differences between them of over 0.2 eV (0.61 on average) were 25% off, and 100% had the right sign. So rev-vdW-DF2 missed our pass mark (0.2 eV and 25%, with differences under 50% off and 85% right in sign). Trends between faces are barely tested. No measured case had a halogen, a precursor or a large ligand, or was on Mo or a compound.", "A random 75 early fragments were searched again, about three times as hard and from another seed. In rev-vdW-DF2 that found a state over 0.1 eV lower (3% of a mean formation energy) in 6 of them, by at most 0.8 eV. The larger ones among them had had about 50 to 65 starts on PET-MAD, where later ones have 112."], "first_starts_that_became_something_else_on_PET-MAD": {"CH3CH(CH3)NC(CH3)NC(CH3)CH3* + H*": 3}, "formation_energy_eV": {"reaction": "8 CH4(g) + 2 NH3(g) → iPr-amd* + 10.5 H2(g)", "rev-vdW-DF2": 5.38, "r²SCAN+rVV10": 6.15, "optB88-vdW": 5.15, "RPBE": 8.53, "range": "3.38 eV, 54% of their mean size (1.00 eV without RPBE)", "signs": "agree"}, "in_rev-vdW-DF2": {"bonded": "N to 1 Si (×2)", "bonds_to_the_slab_Å": {"N6–Si(s)": [1.87], "N17–Si(s)": [1.87]}, "own_bonds_Å": {"C1–C5": 1.51, "C5–N6": 1.35, "N6–C7": 1.51, "C7–C9": 1.53, "C7–C13": 1.53, "C5–N17": 1.35, "N17–C18": 1.51, "C18–C20": 1.53, "C18–C24": 1.53}, "bader_charge_e": -0.87, "bader_charges_e": {"C1": 0.02, "C5": 0.99, "N6": -1.35, "C7": 0.29, "C9": 0.02, "C13": 0.02, "N17": -1.35, "C18": 0.29, "C20": 0.02, "C24": 0.02}, "work_function_eV": {"clean": 4.74, "with_it": 3.62}, "largest_move_of_a_slab_atom_Å": 0.23, "poses_and_their_eV_above_it_on_the_structures_mesh": [["N to 1 Si (×2)", 0.0], ["N to 1 Si (×2)", 0.11], ["C to 1 Ni; N to 1 Si (×2)", 0.58]], "structure_Å": "C1 0.00 0.00 3.98; H2 0.50 -0.89 4.35; H3 0.53 0.87 4.35; H4 -1.02 0.02 4.38; C5 -0.03 0.00 2.47; N6 -0.05 1.20 1.85; C7 -0.23 2.50 2.60; H8 -0.43 3.21 1.77; C9 1.04 3.04 3.26; H10 1.90 2.93 2.59; H11 0.91 4.12 3.45; H12 1.28 2.57 4.22; C13 -1.49 2.59 3.47; H14 -1.76 3.65 3.58; H15 -1.36 2.17 4.48; H16 -2.33 2.08 2.98; N17 -0.07 -1.20 1.85; C18 -0.29 -2.50 2.59; H19 -0.49 -3.20 1.76; C20 -1.55 -2.54 3.45; H21 -2.38 -2.01 2.95; H22 -1.42 -2.14 4.46; H23 -1.85 -3.60 3.56; C24 0.96 -3.07 3.26; H25 0.80 -4.14 3.45; H26 1.21 -2.60 4.23; H27 1.84 -2.98 2.60; Si(s) 0.12 1.71 0.06; Si(s) 0.12 -1.70 0.06"}, "run_times": ["a search for a fragment's poses with the learned potential PET-MAD (171 atoms): 2,320 s on 16 vCPUs (Intel Xeon).", "relaxations with a learned potential, and not DFT (171 atoms): 63 s on one shared H100.", "rev-vdW-DF2 relaxation of a slab, 5 runs (144 to 171 atoms): 56 to 482 s each on 16 vCPUs (AMD EPYC).", "rev-vdW-DF2 single point on a slab, with a search for lower electronic states, 3 runs (144 to 171 atoms): 54 to 543 s each on 16 vCPUs (AMD EPYC).", "r²SCAN+rVV10 single point on a slab, with a search for lower electronic states, 2 runs (144 to 171 atoms): 249 to 441 s each on 16 vCPUs (AMD EPYC, Intel Xeon).", "optB88-vdW single point on a slab, with a search for lower electronic states, 2 runs (144 to 171 atoms): 44 to 111 s each on 16 vCPUs (AMD EPYC, Intel Xeon).", "RPBE single point on a slab, with a search for lower electronic states, 2 runs (144 to 171 atoms): 52 to 62 s each on 16 vCPUs (AMD EPYC).", "rev-vdW-DF2 force constants of an adsorbate by finite differences in the DFT code, 5 runs (171 atoms): 951 to 1,640 s each on 16 vCPUs (AMD EPYC, Intel Xeon)."]}